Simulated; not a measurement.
{"formula": "CoTi3Sn2(PO4)6", "space_group": "P1", "property": "Bader charges", "method": {"name": "r²SCAN+U (U = 2.3 eV on Co and 1.4 eV on Ti), with Bader's analysis of the density", "program": "our DFT code", "known_error": "In our tests on over 100 crystals, our DFT code's and VASP's mean charges of an element differed by 0.01 e in the median, and by about 0.3 e at most, in perchlorates, where our DFT code's match a calculation with all the electrons."}, "notes": ["Sites are numbered by element in the order of the structure's list, and are given only where an element's atoms differ by 0.05 e or more.", "A Bader charge is not an oxidation state: in a salt it's usually smaller, and in an alloy it also counts how the atoms share the space.", "Our own script averages the atoms' charges, and gives any maximum of the density on a bond between two like atoms of a non-metal or metalloid to those atoms.", "The values leave out spin–orbit coupling.", "The remaining notes are on the crystal's structure and ground state.", "In our tests on oxides, the gap in r²SCAN with a U missed measured ones by 0.5 eV on average, and was about as often too wide as too narrow.", "r²SCAN+U can choose the wrong magnetic order, or give one to a crystal that really has none.", "With a U, an order of the d orbitals can distort a crystal far more than it really does."], "caution": "The crystal's structure or ground state is in some doubt; see the notes after the results.", "structure": {"cell": {"a": 8.331, "b": 8.35, "c": 9.147, "alpha": 90.12, "beta": 117.02, "gamma": 119.92}, "sites": [["Co", "1a", 0, 0, 0], ["Ti", "1a", 0.3698, 0.1873, 0.5601], ["Ti", "1a", 0.3878, 0.6968, 0.0866], ["Ti", "1a", 0.9749, 0.4896, 0.4669], ["Sn", "1a", 0.6467, 0.3259, 0.9766], ["Sn", "1a", 0.7324, 0.87, 0.6053], ["P", "1a", 0.1746, 0.7998, 0.2734], ["P", "1a", 0.1873, 0.8794, 0.7771], ["P", "1a", 0.4623, 0.5872, 0.778], ["P", "1a", 0.4705, 0.381, 0.2724], ["P", "1a", 0.8912, 0.0955, 0.2726], ["P", "1a", 0.8964, 0.3138, 0.7783], ["O", "1a", 0.008, 0.868, 0.7981], ["O", "1a", 0.0713, 0.49, 0.9358], ["O", "1a", 0.0808, 0.6154, 0.325], ["O", "1a", 0.0813, 0.7326, 0.6107], ["O", "1a", 0.0841, 0.1131, 0.44], ["O", "1a", 0.2559, 0.5283, 0.6113], ["O", "1a", 0.3215, 0.0827, 0.7585], ["O", "1a", 0.3228, 0.1963, 0.1279], ["O", "1a", 0.3231, 0.975, 0.4404], ["O", "1a", 0.3304, 0.8066, 0.2239], ["O", "1a", 0.3451, 0.8608, 0.9344], ["O", "1a", 0.4175, 0.532, 0.2257], ["O", "1a", 0.4417, 0.5855, 0.9348], ["O", "1a", 0.4587, 0.35, 0.4376], ["O", "1a", 0.5119, 0.4337, 0.7585], ["O", "1a", 0.6518, 0.7867, 0.8002], ["O", "1a", 0.6733, 0.2439, 0.7587], ["O", "1a", 0.6916, 0.8917, 0.223], ["O", "1a", 0.7073, 0.47, 0.3258], ["O", "1a", 0.8536, 0.2423, 0.325], ["O", "1a", 0.8778, 0.3552, 0.6121], ["O", "1a", 0.9291, 0.1466, 0.7991], ["O", "1a", 0.9392, 0.1348, 0.1322], ["O", "1a", 0.994, 0.8068, 0.1322]], "relaxed_in": "r²SCAN+U (U = 2.3 eV on Co and 1.4 eV on Ti)", "starting_structure": "a calculated one from the Materials Project"}, "values": {"mean_charges_e": {"Co": 1.51, "Ti": 2.5, "Sn": 1.54, "P": 3.9, "O": -1.48}, "charges_of_unlike_sites_e": {"Ti1": 2.46, "Ti2": 2.52, "Ti3": 2.52, "O1": -1.51, "O2": -1.5, "O3": -1.46, "O4": -1.49, "O5": -1.4, "O6": -1.49, "O7": -1.51, "O8": -1.52, "O9": -1.4, "O10": -1.45, "O11": -1.5, "O12": -1.45, "O13": -1.5, "O14": -1.4, "O15": -1.5, "O16": -1.51, "O17": -1.51, "O18": -1.45, "O19": -1.46, "O20": -1.46, "O21": -1.49, "O22": -1.51, "O23": -1.52, "O24": -1.52}, "mean_basin_volumes_Å3": {"Co": 9.4, "Ti": 6.8, "Sn": 24.2, "P": 2.8, "O": 15.6}}, "ground_state": {"method": "r²SCAN+U", "program": "our DFT code", "energy_above_hull_meV_per_atom": 5, "magnetic_order": "ferromagnetic", "kind_of_order_is_decided_in_this_method": false}, "notes_on_the_results": {"notes": ["The remaining notes are on the crystal's structure and ground state.", "The crystal's structure is within 0.1 Å of space group R3.", "The crystal's relaxation began in space group R3 with 36 atoms in the primitive cell, and didn't keep that symmetry.", "The magnetic order is undecided, since the lowest states are too close to rank with confidence. The spins lie 8.3 Å or more apart and hardly couple, so they would be paramagnetic at all but the lowest temperatures."]}, "run_times": {"this_property": ["Our DFT code, r²SCAN+U single point with Bader charges (36 atoms, 80 k-points, spin-polarised): 3.3 min on 16 vCPUs (AMD EPYC)."]}}